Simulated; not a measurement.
{"material": "Nb₄N₅ on 4H-SiC(000-1)", "family": "contacts to silicon carbide", "design": {"semiconductor": "4H-SiC", "face": "(000-1)", "contact": "Nb4N5"}, "name": "Nb₄N₅ on 4H-SiC(000-1)", "semiconductor": "4H-SiC", "semiconductor_face": "(000-1)", "contact": "Nb4N5", "contact_structure": "relaxed from COD 1539323", "contact_space_group": "I4/m", "spin": "none, so any magnetic order is left out", "terminating_element": null, "segregated_element": null, "method": "Periodic cells of alternating semiconductor and contact, each with two interfaces and its own orientation of the contact, which takes the strain. The learned potential PET-MAD chose each cell's endings and arrangement. Our DFT code then relaxed all but the semiconductor's middle in r²SCAN (PAW, 480 eV). A barrier joins r²SCAN's Fermi level to the bulk's HSE06 band edges through the electrostatic potential in that middle, with spin–orbit coupling in the valence edge. It is the named face's, and the interface energy is the mean of that face's and the opposite one's. The interface energy is against the bulk semiconductor and the strained contact, whose strain energy is the learned potential's, at the chemical potentials given, which are in the middle of any range that is left free, and against the pure element for any added atoms. That with no reservoir has each cell at the potentials that favour it least, of those that the two crystals allow. A relaxation has settled once its forces are under 0.12 eV/Å and the next step promises under 0.03 eV, or once they are under 0.35 eV/Å and two steps have gained under 0.03 eV.", "check_against_measurements": {"summary": "This method failed its comparison with measurements on such contacts. Against 8 published barriers of cleanly laid or reacted contacts on bare 6H-SiC, it was 0.39 eV off (root mean square), and 0.18 eV too high on average. Seven more, on oxygen-covered 3C-SiC, were 0.71 eV too low. Over all 15, the difference between two contacts was 0.51 eV off, which is worse than the 0.41 eV of predicting none, and had the right sign in only 12 of 23 pairs that differ by 0.2 eV or more. Most compounds, and interface energies, are unchecked. The calculated gaps are 0.11 to 0.14 eV under the measured ones in Hara's thesis (Kyoto University). So these values are this method's, and aren't known to be a real contact's.", "properties": {}}, "notes": ["with one cell, the barrier is that of the arrangement found, and another search could give a different one", "on this polar face the barrier is rough, as the potential's slope in the semiconductor's middle is followed in a straight line to the face", "every interface is clean and at 0 K; the search lets the outer 3 to 4 Å of each crystal mix, which for a reactive metal can take up most or all of the contact, as that may be only 11 Å thick", "the search is short and can miss the lowest arrangement, and the barriers have no image lowering or band bending", "the k-mesh is shifted to leave out the zone's centre, so states at a band's very edge aren't sampled; a negative barrier means that the Fermi level lies in the band, and its size is rough", "VASP supplied the band edges' small steps from the k-mesh to the true extrema, and the spin–orbit shift", "the search could add or remove outer atoms, so the element that meets the contact needn't be the one that usually ends this face"], "electron_barrier_eV": 1.94, "hole_barrier_eV": 1.2, "hse06_band_gap_eV": 3.14, "interface_energy_J_per_m2": 0.78, "interface_energy_with_no_reservoir_J_per_m2": 2.21, "values_are": "means over the cells", "cells_without_a_result": 0, "barrier_standard_error_eV": 0.27, "barrier_standard_error_is": "from the 0.27 eV by which such a contact's cells usually scatter", "chemical_potentials_against_the_elements_eV": {"Si": -0.36, "C": -0.36, "Nb": -1.39, "N": -1.11}, "cells": [{"contact_face": "(211)", "contact_strains_percent": [1.1, -0.1], "area_angstrom2": 41.0, "formula": "C40N30Nb20Si45", "electron_barrier_eV": 1.94, "hole_barrier_eV": 1.2, "interface_energy_J_per_m2": 0.78, "rough_electron_barrier_at_the_opposite_face_eV": 1.24, "k_mesh": [6, 4, 1], "largest_force_eV_per_angstrom": 0.199, "relaxation_settled": true, "thickest_mixed_layer_angstrom": 0.8, "contact_atoms": 50, "contact_atoms_over_3.6_angstrom_from_the_semiconductors": 26, "structure_from_the_learned_potential": {"lattice_angstrom": [[4.614, 2.664, 0.0], [-6.152, 5.327, 0.0], [0.583, 1.039, 35.393]], "species": ["N", "N", "N", "N", "N", "Nb", "Nb", "Nb", "Nb", "Si", "N", "N", "N", "N", "N", "Si", "Si", "Si", "Si", "Si", "C", "C", "C", "C", "C", "Si", "Si", "Si", "Si", "Si", "C", "C", "C", "C", "C", "Si", "Si", "Si", "Si", "Si", "C", "C", "C", "C", "C", "Si", "Si", "Si", "Si", "Si", "C", "C", "C", "C", "C", "Si", "Si", "Si", "Si", "Si", "C", "C", "C", "C", "C", "Si", "Si", "Si", "Si", "Si", "C", "C", "C", "C", "C", "Si", "Si", "Si", "Si", "Si", "C", "C", "C", "C", "C", "Si", "Si", "Si", "Si", "Si", "C", "C", "C", "C", "C", "Si", "Si", "Si", "Si", "N", "N", "N", "N", "N", "Nb", "Nb", "Nb", "Nb", "N", "N", "N", "N", "N", "Nb", "Nb", "Nb", "Nb", "N", "N", "N", "N", "N", "Nb", "Nb", "Nb", "Nb", "N", "N", "N", "N", "N", "Nb", "Nb", "Nb", "Nb"], "cartesian_positions_angstrom": [[-4.633, 4.493, -14.558], [0.075, 1.887, -14.576], [-1.54, 4.544, -14.564], [-3.156, 7.21, -14.6], [1.547, 4.934, -14.23], [0.028, 3.579, -13.367], [-1.558, 6.298, -13.387], [1.496, 0.947, -13.355], [3.085, 3.551, -13.358], [-3.062, 3.401, -12.772], [-3.064, 5.134, -12.22], [4.58, 2.701, -12.122], [-1.58, 2.749, -12.102], [0.076, 5.397, -12.112], [1.53, 2.675, -12.114], [-3.077, 5.305, -10.435], [4.609, 2.675, -10.391], [1.544, 2.674, -10.387], [-0.002, 5.336, -10.371], [-1.527, 2.676, -10.355], [-1.553, 6.215, -9.791], [-4.604, 6.213, -9.791], [3.079, 3.56, -9.759], [0.008, 3.559, -9.756], [-3.075, 3.554, -9.746], [-1.545, 6.214, -7.88], [-4.609, 6.213, -7.882], [-3.076, 3.556, -7.859], [3.077, 3.554, -7.864], [0.005, 3.556, -7.861], [-4.62, 4.44, -7.257], [-3.077, 7.103, -7.256], [0.005, 1.776, -7.256], [-1.536, 4.443, -7.25], [1.541, 4.443, -7.244], [0.003, 1.777, -5.353], [-4.616, 4.442, -5.354], [-3.076, 7.104, -5.354], [1.539, 4.442, -5.348], [-1.537, 4.444, -5.35], [1.539, 0.889, -4.724], [-3.077, 3.555, -4.724], [-1.538, 6.218, -4.724], [3.077, 3.553, -4.725], [-0.0, 3.552, -4.724], [1.538, 0.888, -2.832], [-3.076, 3.552, -2.832], [-1.538, 6.215, -2.832], [3.076, 3.552, -2.832], [0.0, 3.552, -2.832], [-3.076, 5.327, -2.209], [-1.538, 2.664, -2.209], [0.0, 5.327, -2.209], [0.0, 0.0, -2.209], [1.538, 2.664, -2.209], [-3.076, 5.327, -0.315], [-1.538, 2.664, -0.315], [0.0, 5.327, -0.315], [0.0, 0.0, -0.315], [1.538, 2.664, -0.315], [1.538, 0.888, 0.315], [-3.076, 3.552, 0.315], [-1.538, 6.215, 0.315], [3.076, 3.552, 0.315], [0.0, 3.552, 0.315], [1.538, 0.888, 2.203], [-3.076, 3.552, 2.203], [-1.538, 6.215, 2.203], [3.076, 3.552, 2.203], [0.0, 3.552, 2.203], [0.0, 1.776, 2.826], [-4.614, 4.44, 2.826], [-3.076, 7.103, 2.826], [1.538, 4.44, 2.826], [-1.538, 4.44, 2.826], [-0.005, 1.782, 4.713], [-4.611, 4.436, 4.725], [-3.073, 7.111, 4.718], [1.543, 4.436, 4.727], [-1.54, 4.429, 4.733], [1.536, 0.895, 5.342], [-3.09, 3.547, 5.362], [-1.543, 6.219, 5.365], [3.09, 3.545, 5.349], [0.008, 3.548, 5.344], [1.545, 0.915, 7.208], [-1.543, 6.218, 7.246], [-0.05, 3.504, 7.248], [3.098, 3.625, 7.254], [-3.04, 3.486, 7.275], [-1.535, 2.663, 7.84], [1.575, 2.701, 7.85], [-3.103, 5.319, 7.843], [-0.044, 5.276, 7.861], [0.03, 0.017, 7.917], [-3.351, 5.214, 9.646], [-0.283, 5.138, 9.685], [1.783, 2.796, 9.693], [-5.884, 5.471, 9.783], [1.629, 1.16, 10.24], [-4.609, 4.116, 10.224], [0.705, 3.937, 10.507], [-1.891, 5.032, 10.507], [3.368, 2.998, 10.575], [-2.614, 6.597, 12.141], [-0.838, 3.964, 12.238], [2.118, 3.898, 12.293], [-4.002, 3.916, 12.348], [-0.99, 5.713, 13.328], [0.634, 3.022, 13.335], [-2.51, 3.023, 13.373], [3.656, 2.992, 13.437], [-4.025, 5.716, 13.322], [-0.902, 2.195, 14.524], [2.052, 2.121, 14.62], [-5.462, 4.796, 14.636], [-2.519, 4.745, 14.695], [-2.445, 6.579, 15.827], [2.211, 3.865, 15.88], [-4.024, 3.891, 15.887], [0.501, 1.229, 15.87], [-0.985, 3.833, 15.941], [-0.889, 5.691, 17.086], [-2.609, 2.974, 17.12], [0.701, 2.964, 17.148], [3.617, 2.885, 17.22], [-0.943, 2.09, 18.301], [-2.408, 4.71, 18.382], [2.095, 2.038, 18.345], [0.589, 4.674, 18.407], [-5.558, 4.696, 18.414], [0.552, 1.193, 19.616], [-2.59, 6.528, 19.597], [-3.982, 3.785, 19.571], [-0.911, 3.798, 19.691]]}, "structure_relaxed_in_r2scan": {"lattice_angstrom": [[4.614, 2.664, 0.0], [-6.152, 5.327, 0.0], [0.559, 1.117, 35.39]], "species": ["N", "N", "N", "N", "N", "Nb", "Nb", "Nb", "Nb", "Si", "N", "N", "N", "N", "N", "Si", "Si", "Si", "Si", "Si", "C", "C", "C", "C", "C", "Si", "Si", "Si", "Si", "Si", "C", "C", "C", "C", "C", "Si", "Si", "Si", "Si", "Si", "C", "C", "C", "C", "C", "Si", "Si", "Si", "Si", "Si", "C", "C", "C", "C", "C", "Si", "Si", "Si", "Si", "Si", "C", "C", "C", "C", "C", "Si", "Si", "Si", "Si", "Si", "C", "C", "C", "C", "C", "Si", "Si", "Si", "Si", "Si", "C", "C", "C", "C", "C", "Si", "Si", "Si", "Si", "Si", "C", "C", "C", "C", "C", "Si", "Si", "Si", "Si", "N", "N", "N", "N", "N", "Nb", "Nb", "Nb", "Nb", "N", "N", "N", "N", "N", "Nb", "Nb", "Nb", "Nb", "N", "N", "N", "N", "N", "Nb", "Nb", "Nb", "Nb", "N", "N", "N", "N", "N", "Nb", "Nb", "Nb", "Nb"], "cartesian_positions_angstrom": [[-4.637, 4.43, -14.484], [0.13, 1.921, -14.611], [-1.578, 4.467, -14.538], [-3.134, 7.15, -14.572], [1.497, 4.864, -14.269], [0.022, 3.553, -13.359], [-1.556, 6.296, -13.365], [1.411, 0.957, -13.355], [3.114, 3.544, -13.374], [-3.086, 3.438, -12.845], [-3.065, 5.161, -12.224], [4.598, 2.675, -12.092], [-1.605, 2.765, -12.136], [0.088, 5.393, -12.122], [1.515, 2.67, -12.12], [-3.078, 5.308, -10.431], [4.613, 2.668, -10.361], [1.541, 2.669, -10.381], [0.002, 5.336, -10.374], [-1.537, 2.677, -10.374], [-1.549, 6.208, -9.78], [-4.601, 6.213, -9.778], [3.076, 3.563, -9.763], [0.001, 3.557, -9.764], [-3.076, 3.555, -9.75], [-1.544, 6.212, -7.876], [-4.606, 6.214, -7.877], [-3.076, 3.556, -7.864], [3.075, 3.558, -7.868], [0.001, 3.555, -7.868], [-4.618, 4.44, -7.254], [-3.075, 7.106, -7.252], [0.005, 1.777, -7.254], [-1.538, 4.441, -7.246], [1.537, 4.443, -7.246], [0.002, 1.777, -5.354], [-4.616, 4.441, -5.354], [-3.076, 7.104, -5.353], [1.538, 4.441, -5.35], [-1.538, 4.441, -5.35], [1.538, 0.889, -4.725], [-3.077, 3.553, -4.724], [-1.538, 6.217, -4.724], [3.077, 3.553, -4.725], [0.0, 3.552, -4.724], [1.538, 0.888, -2.832], [-3.076, 3.552, -2.832], [-1.538, 6.215, -2.832], [3.076, 3.552, -2.832], [0.0, 3.552, -2.832], [-3.076, 5.327, -2.209], [-1.538, 2.664, -2.209], [0.0, 5.327, -2.209], [0.0, 0.0, -2.209], [1.538, 2.664, -2.209], [-3.076, 5.327, -0.315], [-1.538, 2.664, -0.315], [0.0, 5.327, -0.315], [0.0, 0.0, -0.315], [1.538, 2.664, -0.315], [1.538, 0.888, 0.315], [-3.076, 3.552, 0.315], [-1.538, 6.215, 0.315], [3.076, 3.552, 0.315], [0.0, 3.552, 0.315], [1.538, 0.888, 2.203], [-3.076, 3.552, 2.203], [-1.538, 6.215, 2.203], [3.076, 3.552, 2.203], [0.0, 3.552, 2.203], [0.0, 1.776, 2.826], [-4.614, 4.44, 2.826], [-3.076, 7.103, 2.826], [1.538, 4.44, 2.826], [-1.538, 4.44, 2.826], [-0.0, 1.779, 4.714], [-4.61, 4.433, 4.725], [-3.069, 7.108, 4.72], [1.546, 4.434, 4.726], [-1.536, 4.428, 4.734], [1.54, 0.891, 5.342], [-3.087, 3.546, 5.36], [-1.54, 6.216, 5.365], [3.095, 3.541, 5.347], [0.015, 3.547, 5.344], [1.553, 0.907, 7.21], [-1.535, 6.214, 7.249], [-0.04, 3.508, 7.245], [3.107, 3.621, 7.25], [-3.034, 3.486, 7.27], [-1.527, 2.661, 7.85], [1.584, 2.694, 7.84], [-3.091, 5.315, 7.842], [-0.033, 5.277, 7.864], [0.038, 0.011, 7.914], [-3.329, 5.208, 9.644], [-0.269, 5.143, 9.683], [1.79, 2.786, 9.667], [-5.87, 5.468, 9.776], [1.65, 1.157, 10.246], [-4.592, 4.12, 10.23], [0.694, 3.899, 10.48], [-1.872, 5.073, 10.515], [3.368, 3.013, 10.555], [-2.713, 6.653, 12.13], [-0.857, 3.914, 12.218], [2.124, 3.968, 12.226], [-4.068, 3.865, 12.398], [-1.052, 5.713, 13.344], [0.587, 3.076, 13.373], [-2.538, 3.036, 13.411], [3.596, 3.017, 13.422], [-4.09, 5.767, 13.293], [-0.936, 2.193, 14.489], [1.986, 2.125, 14.621], [-5.489, 4.831, 14.649], [-2.529, 4.784, 14.612], [-2.492, 6.62, 15.801], [2.181, 3.885, 15.892], [-4.066, 3.933, 15.87], [0.477, 1.247, 15.882], [-1.034, 3.846, 15.918], [-0.929, 5.708, 17.078], [-2.701, 3.03, 17.094], [0.641, 3.012, 17.15], [3.6, 2.899, 17.237], [-0.996, 2.112, 18.305], [-2.436, 4.729, 18.378], [2.074, 2.071, 18.332], [0.536, 4.683, 18.398], [-5.617, 4.738, 18.44], [0.547, 1.307, 19.606], [-2.647, 6.537, 19.667], [-4.048, 3.835, 19.468], [-0.932, 3.768, 19.706]]}}], "notes_on_the_results": {"notes": ["the search could add or remove atoms at the chemical potentials given, as if from a reservoir, and the interface energy includes what that gained; had the two crystals been their only source, with pure elements left over, the same cells would give 2.21 J/m², or less if those elements reacted in turn"]}, "run_times": ["structure search with the learned potential PET-MAD, 7 runs (128 to 218 atoms): 640 to 1,342 s each on 16 vCPUs (AMD EPYC, Intel Xeon).", "r²SCAN relaxation in our DFT code (135 atoms): 246 s on 16 vCPUs (AMD EPYC).", "r²SCAN single point in our DFT code (135 atoms): 264 s on 16 vCPUs (AMD EPYC)."]}